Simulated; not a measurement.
{"formula": "BaGa2SiS6", "space_group": "P1", "property": "band gap", "method": {"name": "HSE06, without phonons or spin–orbit coupling, but for the values that name the coupling", "program": "dft", "known_error": "In our tests on 150 semiconductors to which it gave 1 to 4 eV, HSE06 missed the measured gap by 0.3 eV on average, and was up to about 1 eV too narrow in ionic ones."}, "notes": ["HSE06's band edges were sought on its k-mesh, at points where the ground state's bands lie at or near their edges, and where its own levels pointed to a narrower gap. So a place that symmetry doesn't fix is usually taken from those bands, and is only rough.", "Coordinates of k are in the reciprocal axes of the conventional cell."], "values": {"band_gap_eV": 3.84, "gap_type": "indirect", "valence_top_at": "near k = (0.28, 0.27, 0.24)", "conduction_bottom_at": "zone-boundary point k = (0, 0.5, −0.5)", "least_direct_gap_eV": 3.97, "least_direct_gap_at": "zone-boundary point k = (0, 0.5, −0.5)", "band_gap_with_spin_orbit_eV": 3.84}, "measured": ["Measured on BaGa2SiS6 (trigonal, R3): band gap 3.75 eV.", "Measured on BaGa2SiS6 (alloy, R3): band gap 3.75 eV."], "structure": {"cell": {"a": 6.167, "b": 6.251, "c": 6.412, "alpha": 99.25, "beta": 104.03, "gamma": 98.06}, "sites": [["Ba", "1a", 0, 0, 0], ["Ga", "1a", 0.5269, 0.3882, 0.8246], ["Ga", "1a", 0.7881, 0.527, 0.418], ["Si", "1a", 0.3709, 0.8157, 0.5566], ["S", "1a", 0.1132, 0.5954, 0.2998], ["S", "1a", 0.2443, 0.1177, 0.5805], ["S", "1a", 0.4237, 0.7284, 0.8695], ["S", "1a", 0.5669, 0.2587, 0.1388], ["S", "1a", 0.6794, 0.8636, 0.4655], ["S", "1a", 0.8668, 0.4395, 0.7527]], "relaxed_in": "r²SCAN", "starting_structure": "a calculated one from the Materials Project"}, "ground_state": {"method": "r²SCAN", "program": "dft", "energy_above_hull_meV_per_atom": 0, "band_gap_eV": 3.24, "magnetic_order": "none"}, "notes_on_the_results": {"notes": ["Spin–orbit coupling doesn't change the gap in r²SCAN on this structure, and so is taken not to change HSE06's."]}, "run_times": {"this_property": ["HSE06 single point with band energies (10 atoms, 3×3×3 k-mesh, bands at 11 k-points): 22 s on 16 vCPUs (AMD EPYC).", "r²SCAN+SOC single point with band energies (10 atoms, 48 k-points, with a search for the band edges over many further k-points): 41 s on 16 vCPUs (AMD EPYC).", "Together these used 17 vCPU-minutes.", "Of these, the runs added for a study of the band edges with spin–orbit coupling (methods run: r²SCAN+SOC) used 11 vCPU-minutes.", "A calculation may also rest on runs that weren't added for it."]}}